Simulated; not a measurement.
{"formula": "KFeF4", "space_group": "Pnma", "property": "relaxed structure and formation energy", "method": {"name": "r²SCAN+U (U = 2.5 eV on Fe)", "program": "dft", "known_error": "On oxides and halides with a U in our tests, it missed measured formation enthalpies by 0.03 eV per atom and volumes by 1% on average. Its competing phases and elements may have used any of our builds. Put on one zero, their energies agreed within 0.13 meV per atom in nine of ten, but about one magnetic run in fifty ended in another state."}, "notes": ["A learned potential took the relaxation's first steps, and DFT finished it. No distortion of lower symmetry was looked for, except any that an order of spins or orbitals brings, so the crystal may be unstable against one.", "The hull is built from a list of measured and predicted phases of these elements, in the same method. Most of those were relaxed by a learned potential and then loosely by DFT, which in a few left the potential's cell as it was.", "The energies of the metals with a U, and of O₂, F₂ and Cl₂, each have a shift that is fitted to measured formation enthalpies.", "In our tests on fluorides of Cr and Co, the method favoured the metal's higher valence by about 0.2 eV per metal atom, which bears on the energy above the hull.", "A label such as K1 counts that element's sites, in the structure's order.", "The formation energy is relative to bcc K, Fe's fitted energy and F₂'s fitted energy.", "In our tests on five chlorides and bromides, the gap in r²SCAN with a U was up to 1.5 eV too narrow. We have tested no fluoride, whose gap may be several eV too narrow.", "r²SCAN+U can choose the wrong magnetic order, or give one to a crystal that really has none."], "structure": {"cell": {"a": 12.21, "b": 7.607, "c": 7.793}, "sites": [["K", "4c", 0.0138, 0.25, 0.1241], ["K", "4c", 0.0276, 0.25, 0.6253], ["Fe", "8d", 0.248, 0.5008, 0.3745], ["F", "4c", 0.2829, 0.25, 0.3379], ["F", "4c", 0.2887, 0.25, 0.9112], ["F", "8d", 0.0966, 0.0468, 0.3657], ["F", "8d", 0.101, 0.0496, 0.884], ["F", "8d", 0.2463, 0.0408, 0.6244]], "relaxed_in": "r²SCAN+U (U = 2.5 eV on Fe)", "before_relaxation": {"source": "a calculated one from the Materials Project", "space_group": "Pnma", "cell": {"a": 12.152, "b": 7.572, "c": 7.765}, "sites": [["K", "4c", 0.0119, 0.25, 0.124], ["K", "4c", 0.0265, 0.25, 0.6249], ["Fe", "8d", 0.2478, 0.501, 0.3744], ["F", "4c", 0.2844, 0.25, 0.3295], ["F", "4c", 0.2909, 0.25, 0.92], ["F", "8d", 0.0962, 0.048, 0.3653], ["F", "8d", 0.1009, 0.0515, 0.8841], ["F", "8d", 0.2475, 0.0492, 0.6244]]}}, "values": {"formation_energy_eV_per_atom": -2.844, "energy_above_hull_meV_per_atom": 0, "band_gap_eV": 3.62, "gap_is_direct": true, "least_direct_gap_eV": 3.62, "density_g_per_cm3": 3.14, "volume_Å3_per_atom": 15.08, "magnetic_order": "antiferromagnetic", "kind_of_order_is_decided_in_this_method": true, "net_moment_μB_per_formula_unit": 0.0, "dimensions_of_bonding": 3, "is_polar": false, "nearest_neighbours_Å": {"Fe–F": 1.88, "K–F": 2.64}, "neighbours": {"K1": "7 F (4 at 2.64, 2 at 2.68 and 1 at 2.84 Å)", "K2": "9 F at 2.68 to 3.11 Å", "Fe": "6 F (2 at 1.88, 3 at 1.97 and 1 at 1.98 Å) [FeF₆ octahedron]", "F1, F2 and F5": "2 Fe at 1.97 to 1.98 Å (149 to 162° apart) and 1 K at 2.84 to 3.11 Å", "F3 and F4": "1 Fe at 1.88 Å and 3 K at 2.64 to 2.72 Å"}, "shortest_distances_of_other_pairs_Å": {"K–Fe": 3.77, "Fe–Fe": 3.79, "K–K": 3.89}, "lowest_mixture_of_other_formulas": [{"formula": "K2FeF5", "space_group": "C2/m", "share_of_atoms": 0.667, "formation_energy_eV_per_atom": -2.925, "structure_is_from": "the Materials Project"}, {"formula": "FeF3", "space_group": "R-3c", "share_of_atoms": 0.333, "formation_energy_eV_per_atom": -2.638, "structure_is_from": "the Materials Project"}], "energy_above_that_mixture_meV_per_atom": -15}, "measured": ["Measured at an unlisted temperature, in space group Pmn2_1: a = 7.608 Å, b = 12.272 Å and c = 7.767 Å (Physica Status Solidi, Sectio A: Applied Research 115, 149, 1989; COD 1540088). The relaxed volume is 0.2% smaller. The relaxed crystal is more symmetric than the measured one: its cell's shape differs by strains of up to 0.4%, and its atoms are displaced by up to 0.13 Å.", "The measured magnetic order is antiferromagnetic, by neutron diffraction, on a single crystal, at low temperature, for the crystal whose published structure has space group Pmn2_1 (Heger and Geller, Physica Status Solidi (b), 1972).", "The measured Néel temperature is 136.2 K, by Mössbauer spectroscopy, for the crystal whose published structure has space group Pmn2_1 (Slivka et al., Physical Review B, 1984).", "A real order can be non-collinear, or repeat over a longer distance than any of the few arrangements that are calculated.", "Measured on KFeF4 (Pmn21): volume 15.11 Å³/atom (diffraction)."], "notes_on_the_results": {"notes": ["Through its 6 F, Fe shares corners with 4 Fe (Fe–F–Fe 149 to 162°). That count leaves out K.", "Another structure of this formula, one from the Materials Project in space group Cmcm, lies 1 meV per atom above the crystal, which counts as a tie, and has nearly the same volume.", "The relaxed crystal is itself among the listed phases, and the Materials Project or the COD lists a sample in its space group.", "Occupations of the d shells' natural orbitals, out of 1 for each spin, with U = 2.5 eV on Fe: Fe, majority 0.99 × 5 and minority 0.22, 0.18, 0.09 × 2, 0.07.", "The band gap is direct, at the zone-boundary point k = (0, 0.5, 0.5). Here k is in the reciprocal axes of the conventional cell."]}, "run_times": {"relaxation_and_ground_state": ["The learned potential PET-OMat, first guess at the structure, which DFT may not use (48 atoms): 16 s on 4 vCPUs (AMD EPYC).", "r²SCAN+U single point, 36 runs (spin-polarised): from 8 s (48 atoms, 8 k-points, light settings) to 1.9 min (48 atoms, 75 k-points) on 16 vCPUs, summing to 14 min.", "r²SCAN+U single point, 6 runs (48 atoms, 8 k-points, light settings): from 29 s to 60 s (both of those: spin-polarised) on 4 vCPUs (Intel Xeon), summing to 4.3 min.", "r²SCAN+U relaxation, 3 runs (48 atoms, 18 k-points, spin-polarised): from 41 s to 1.8 min (both of those: 5 steps) on 16 vCPUs (Intel Xeon), summing to 3.6 min.", "r²SCAN+U single point with band energies, 2 runs (48 atoms, 75 k-points, spin-polarised): 94 s (bands at 13 k-points) and 2.5 min (bands at 37 k-points) on 16 vCPUs (Intel Xeon).", "Together these used 6.2 vCPU-hours."]}}